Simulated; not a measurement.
{"molecule": "NiMe2(tmeda)", "what": "The cross section and rate for the ionisation of dimethyl(tetramethylethylenediamine)nickel by electrons, with its polarisability, in the gas", "formula": "C8H22N2Ni", "ligands": {"Me": "methyl", "tmeda": "tetramethylethylenediamine"}, "about": "Each species is calculated as one molecule in vacuum, in its lowest form found. Molecules are chosen to fill series, and some have never been made.", "series": ["The ions of NiMe2L (L neutral), in the gas"], "method": {"structure": "The lowest form found of the neutral, a singlet, from starts that the learned potential OrbMol-v2 proposed. It was relaxed in ωB97X-D3(BJ), in PySCF.", "cross_section": "The binary-encounter-Bethe (BEB) model of Kim and Rudd (Phys. Rev. A 50, 3954), a formula with no fitted constant, on the binding and kinetic energies of Hartree–Fock orbitals from PySCF 2.15.1. Those are in def2-TZVP. The level with the largest share (53%) of the orbital that ωB97X-D3(BJ)'s ion lacks is moved to ωB97M-V's vertical ionisation energy, as is any that lies above that, and the others keep Hartree–Fock's energies, which are often too deep. The rates depend strongly on those levels, so they're rougher than the peak. It's the total over all the ions that a collision gives, but leaves out excitation followed by autoionisation. Orbitals of like energies are listed together. Atoms beyond Ne have that basis uncontracted, and SBKJC core potentials, after Huo and Kim (Chem. Phys. Lett. 319, 576). Ionisation from those cores is left out.", "on_G₀W₀'s_levels": "The same sum, on ωB97X-D3(BJ)'s orbitals in that basis, with their binding energies from PySCF's G₀W₀ (density-fitted, by analytic continuation), and with no level moved. Each estimates a band of the photoelectron spectrum, without spin–orbit coupling, though beyond about 20 eV a real band often breaks up into satellites. Levels that DFT puts deeper than 40 eV only keep DFT's energies, and are marked so. A level's make-up is Löwdin's, in the free atoms' orbitals.", "dipole_and_polarisability": "ωB97M-V without its VV10 term, in PySCF, with all electrons in x2c-TZVPPall and diffuse functions. The polarisability is the electronic part alone, from the dipole in small static fields."}, "checks_against_measurements": ["On 1 measured peak cross section of a transition metal's compound, BEB on Hartree–Fock's levels is off by 0.30 Å² (2.0%), but that is too few to judge. BEB on G₀W₀'s levels is off by 9.7%.", "The rates, and the cross sections away from the peak, aren't checked.", "On 23 measured first photoelectron bands of transition metals' compounds (mostly closed shells), G₀W₀ is off by a mean of 0.25 eV (2.6%) and at most 0.7 eV, which passes the limit of 5% that was set beforehand. Their deeper levels aren't checked.", "On 16 measured polarisabilities (of hydrides, halides, three metallocenes and OsO4), ωB97M-V is off by a mean of 0.31 Å³ (3.6%), which passes the limit of 6% that was set beforehand, as do its trends. It had no case like this one, so this counts as unchecked."], "doubts": ["Some of these results are doubtful; see the notes after them."], "vertical_ionisation_energy_eV": {"ωB97M-V": 5.83, "PBE0-D3(BJ)": 5.62, "r²SCAN-D4": 5.79, "B2GP-PLYP-D3(BJ)": 6.3}, "Hartree–Fock_orbitals_[binding_eV,kinetic_eV,electrons]": [[8.0, 55.7, 2], [8.9, 39.4, 2], [11.4, 134.6, 2, "moved to the ionisation energy"], [11.5, 35.5, 2], [11.6, 75.0, 2], [11.7, 43.1, 2], [12.0, 95.7, 2], [12.4, 60.0, 2], [13.2, 116.6, 2], [13.5, 161.7, 4], [13.9, 50.1, 2], [14.1, 40.4, 2], [14.5, 40.9, 2], [14.7, 33.4, 4], [15.1, 31.3, 2], [15.2, 192.9, 2], [15.6, 35.7, 2], [15.8, 31.2, 2], [16.1, 34.7, 2], [17.0, 33.2, 2], [17.6, 35.9, 2], [17.8, 30.1, 2], [18.4, 34.6, 2], [19.1, 28.7, 4], [22.1, 33.8, 2], [22.1, 37.7, 2], [23.0, 31.5, 2], [23.5, 38.3, 2], [25.1, 38.5, 2], [26.6, 36.6, 4], [28.5, 38.8, 2], [34.2, 47.5, 2], [35.0, 44.7, 2], [85.5, 126.4, 6], [131.6, 66.6, 2], [305.6, 435.9, 16], [424.6, 601.9, 4]], "BEB_cross_section_Å²": {"8 eV": 0.32, "10 eV": 1.07, "12 eV": 1.99, "15 eV": 4.22, "20 eV": 9.57, "30 eV": 18.5, "50 eV": 26.7, "70 eV": 29.0, "100 eV": 29.0, "200 eV": 24.1, "500 eV": 14.8, "1000 eV": 9.13}, "its_peak": {"eV": 82, "Å²": 29.3}, "BEB_rate_coefficient_for_Maxwellian_electrons_m³_per_s": {"kT = 2 eV": {"value": 1.4e-15, "with_the_methods'_highest_and_lowest_ionisation_energies": [1.2e-15, 1.5e-15]}, "kT = 3 eV": {"value": 7.5e-15, "with_the_methods'_highest_and_lowest_ionisation_energies": [6.9e-15, 7.8e-15]}, "kT = 5 eV": {"value": 3.9e-14, "with_the_methods'_highest_and_lowest_ionisation_energies": [3.8e-14, 4e-14]}, "kT = 10 eV": {"value": 1.9e-13, "with_the_methods'_highest_and_lowest_ionisation_energies": [1.9e-13, 1.9e-13]}}, "on_G₀W₀'s_levels": {"G₀W₀_levels_[binding_eV,kinetic_eV,electrons,make-up]": [[6.0, 179.8, 2, "75% Ni 3d"], [6.4, 221.5, 4, "92% Ni 3d"], [7.4, 171.3, 2, "66% Ni 3d"], [7.8, 89.8, 2, "48% C 2p, 30% Ni 3d"], [7.9, 111.4, 2, "43% C 2p, 38% Ni 3d"], [10.2, 64.0, 2, "50% N 2p"], [11.0, 46.3, 2, "39% N 2p, 25% C 2p"], [11.2, 29.6, 2, "57% C 2p, 41% H 1s"], [11.6, 33.0, 2, "54% C 2p, 38% H 1s"], [12.1, 30.0, 2, "57% C 2p, 37% H 1s"], [12.3, 39.0, 2, "57% C 2p, 32% H 1s"], [12.9, 36.0, 4, "54% C 2p, 30% H 1s"], [13.4, 35.2, 4, "52% C 2p, 31% H 1s"], [13.7, 30.8, 2, "56% C 2p, 40% H 1s"], [14.0, 31.7, 2, "56% C 2p, 34% H 1s"], [14.5, 29.8, 4, "58% C 2p, 34% H 1s"], [14.8, 30.2, 2, "62% C 2p, 29% H 1s"], [15.6, 33.4, 2, "47% C 2p, 27% H 1s"], [16.1, 32.4, 4, "49% C 2p, 23% N 2p"], [16.6, 32.3, 2, "54% C 2p, 24% N 2p"], [17.3, 28.7, 4, "52% C 2p, 22% H 1s"], [19.6, 35.5, 2, "51% C 2s, 42% H 1s"], [19.6, 38.7, 2, "32% H 1s, 29% C 2p"], [20.2, 32.3, 2, "50% C 2s, 41% H 1s"], [20.8, 38.8, 2, "32% H 1s, 25% C 2p"], [22.1, 39.5, 2, "40% C 2s, 28% H 1s"], [23.4, 37.6, 4, "46% C 2s, 30% H 1s"], [24.7, 39.7, 2, "50% C 2s, 20% H 1s"], [28.9, 48.2, 2, "44% N 2s, 23% C 2s"], [29.6, 45.3, 2, "40% N 2s, 30% C 2s"], [71.3, 125.6, 6, "99% Ni 3p", "DFT's"], [112.2, 66.1, 2, "98% Ni 3s", "DFT's"], [279.7, 435.5, 16, "99% C 1s", "DFT's"], [393.4, 601.4, 4, "100% N 1s", "DFT's"]], "BEB_cross_section_Å²": {"8 eV": 0.52, "10 eV": 1.58, "12 eV": 2.87, "15 eV": 6.27, "20 eV": 13.3, "30 eV": 24.1, "50 eV": 33.2, "70 eV": 35.4, "100 eV": 35.0, "200 eV": 28.7, "500 eV": 17.6, "1000 eV": 10.9}, "its_peak": {"eV": 78, "Å²": 35.5}, "BEB_rate_coefficient_for_Maxwellian_electrons_m³_per_s": {"kT = 2 eV": 2e-15, "kT = 3 eV": 1.1e-14, "kT = 5 eV": 5.4e-14, "kT = 10 eV": 2.5e-13}, "agreement": "Its first level, at 6.04 eV, is 3% above ωB97M-V's vertical ionisation energy without its spin–orbit shift. Its peak is 21% above that on Hartree–Fock's levels, and its rate at kT = 3 eV is 43% above theirs."}, "in_ωB97M-V": {"dipole_moment_D": 6.92, "mean_polarisability_Å³": 22.1}, "atoms_in_ωB97X-D3(BJ)_Å": "Ni 0.000 0.000 0.000; C -1.666 -0.170 0.935; H -1.579 -0.678 1.909; H -2.363 -0.773 0.321; H -2.160 0.804 1.128; C 0.509 -1.669 0.795; H -0.332 -2.363 0.951; H 0.951 -1.474 1.791; H 1.269 -2.220 0.204; C 2.978 0.024 -0.101; N 1.824 0.246 -0.983; C 1.879 -0.696 -2.110; C 1.839 1.637 -1.466; C 0.465 2.026 -1.972; N -0.544 1.789 -0.926; C -0.516 2.863 0.077; C -1.878 1.725 -1.540; H 2.897 0.680 0.777; H 3.928 0.233 -0.629; H 2.979 -1.015 0.247; H 1.837 -1.721 -1.724; H 2.808 -0.561 -2.697; H 1.013 -0.553 -2.770; H 2.123 2.282 -0.623; H 2.601 1.780 -2.256; H 0.198 1.409 -2.842; H 0.456 3.081 -2.308; H -1.255 2.646 0.857; H -0.744 3.844 -0.384; H 0.471 2.912 0.556; H -2.632 1.565 -0.763; H -1.919 0.877 -2.237; H -2.109 2.660 -2.087", "notes_on_the_results": {"doubts": ["In the reference determinant of B2GP-PLYP-D3(BJ), NiMe2(tmeda)⁺ at the neutral's structure is a mixture of spins (⟨S²⟩ is 1.19, against 0.75 for a pure doublet), which makes B2GP-PLYP-D3(BJ) less sure."]}, "run_times": ["ωB97X-D3(BJ) relaxations of a neutral species, with its vibrations, and its single points in four functionals and with spin–orbit coupling, and its ions at that structure, its Hartree–Fock orbitals and its dipole in small fields, in PySCF (33 atoms): 3,246 s on 16 vCPUs (AMD EPYC).", "ωB97X-D3(BJ) single points of a neutral and its cation, with the neutral's Hartree–Fock orbitals and G0W0 levels, in PySCF (33 atoms): 600 s on 16 vCPUs (AMD EPYC)."]}